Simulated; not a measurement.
{"formula": "RhPd2In6", "space_group": "P-3m1", "property": "Bader charges", "method": {"name": "r²SCAN, with Bader's analysis of the density", "program": "our DFT code", "known_error": "In our tests on over 100 crystals, our DFT code's and VASP's mean charges of an element differed by 0.01 e in the median, and by about 0.3 e at most, in perchlorates, where our DFT code's match a calculation with all the electrons."}, "notes": ["A Bader charge is not an oxidation state: in a salt it's usually smaller, and in an alloy it also counts how the atoms share the space.", "Our own script averages the atoms' charges, and gives any maximum of the density on a bond between two like atoms of a non-metal or metalloid to those atoms.", "Electrons between the atoms, as in an electride, count as an atom's unless the density has a maximum there."], "values": {"mean_charges_e": {"Rh": -1.02, "Pd": -0.93, "In": 0.48}, "mean_basin_volumes_Å3": {"Rh": 22.1, "Pd": 22.1, "In": 21.2}}, "structure": {"cell": {"a": 4.507, "c": 11.018}, "sites": [["Rh", "1a", 0, 0, 0], ["Pd", "2d", "1/3", "2/3", 0.3329], ["In", "2c", 0, 0, 0.246], ["In", "2d", "1/3", "2/3", 0.0793], ["In", "2d", "1/3", "2/3", 0.5844]], "relaxed_in": "r²SCAN", "starting_structure": "a calculated one from the Alexandria database"}, "ground_state": {"method": "r²SCAN", "program": "our DFT code", "energy_above_hull_meV_per_atom": 27, "magnetic_order": "none"}, "run_times": {"this_property": ["Our DFT code, r²SCAN single point with Bader charges (9 atoms, 605 k-points): 29 s on 4 vCPUs (AMD EPYC)."]}}